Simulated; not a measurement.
{"formula": "RbF", "space_group": "Fm-3m", "property": "the elastic constants, and the bulk, shear and Young's moduli", "method": {"name": "small strains, starting from the crystal as relaxed in BEEF-vdW", "program": "VASP 6.6.1", "run_in": "BEEF-vdW", "as_run": ["VASP strained the relaxed crystal, in BEEF-vdW."], "in_general": "The cell is strained slightly along each independent direction, its atoms are relaxed, and the elastic constants are read from the stresses, in the ground state's own method and magnetic order. The moduli are Hill's means for a dense polycrystal at 0 K. They say how a perfect crystal gives at first, and nothing of when it yields or breaks. Our DFT code, VASP or ABINIT gives the forces and stresses, and our own scripts fit the constants to them. Outside our DFT code they also relax the atoms, and they correct VASP's stress for its cutoff."}, "notes": ["VASP strained the relaxed crystal, in BEEF-vdW."], "values": {"bulk_modulus_in_GPa": 22, "shear_modulus_in_GPa": 12, "Young's_modulus_in_GPa": 31}, "structure": {"cell": {"a": 5.83}, "sites": [["Rb", "4a", 0, 0, 0], ["F", "4b", 0.5, 0.5, 0.5]], "relaxed_in": "BEEF-vdW", "starting_structure": "a measured one from the Crystallography Open Database"}, "notes_on_the_results": {"notes": ["Elastic constants in GPa (atoms relaxed under strains of about 1%): C₁₁ = 43.5, C₁₂ = 10.6, C₄₄ = 9.8.", "A polycrystal, by Hill's mean: bulk modulus 21.6 GPa, shear modulus 12.1 GPa, Young's modulus 30.6 GPa, Poisson's ratio 0.26."]}, "run_times": {"this_calculation": ["The learned potential PET-OMat, finite-difference Hessian to precondition DFT's relaxation, 2 runs (2 atoms): 1 s each on 4 vCPUs (AMD EPYC).", "VASP, BEEF-vdW relaxation in a fixed cell for the elastic constants, 2 runs (2 atoms, 7×7×7 k-mesh, 1 step): 24 s each on 16 vCPUs (AMD EPYC).", "Together these used 13 vCPU-minutes."]}}